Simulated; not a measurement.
{"formula": "Sr2Cu4ZnGe3", "space_group": "P-4m2", "property": "plasma frequency and Fermi velocity", "method": {"name": "r²SCAN", "program": "The DFT code and BoltzTraP2 26.3.1", "known_error": "In our tests on 28 metals, its plasma frequencies missed the measured ones by 13% in the median and were mostly too high, most of all in the magnets Fe and FeSn, at 1.7 and 2.6 times the measured."}, "notes": ["BoltzTraP2 interpolated the bands from 720 irreducible k-points. The sums over the Fermi surface are at 300 K, without spin–orbit coupling. The plasma frequency is Drude's, unscreened. All electrons are taken to have one mean free path λ, which isn't calculated. Correlations that make electrons heavier are left out."], "values": {"plasma_frequency_eV": 4.84, "rms_fermi_velocity_1e5_m_per_s": 6.0, "resistivity_times_mean_free_path_1e-16_ohm_m2": 14.1, "lowest_plasma_frequency_eV": 4.02, "highest_plasma_frequency_eV": 5.2, "resistivity_times_mean_free_path_along_best_axis_1e-16_ohm_m2": 12.2, "resistivity_times_mean_free_path_along_worst_axis_1e-16_ohm_m2": 20.1}, "structure": {"cell": {"a": 4.26, "c": 10.084}, "sites": [["Sr", "2g", 0, 0.5, 0.245], ["Cu", "1a", 0, 0, 0], ["Cu", "1b", 0.5, 0.5, 0], ["Cu", "2g", 0, 0.5, 0.6272], ["Zn", "1c", 0.5, 0.5, 0.5], ["Ge", "1d", 0, 0, 0.5], ["Ge", "2g", 0, 0.5, 0.8732]], "relaxed_in": "r²SCAN", "starting_structure": "a calculated one from the Alexandria database"}, "ground_state": {"method": "r²SCAN", "program": "dft", "energy_above_hull_meV_per_atom": 61, "magnetic_order": "none"}, "notes_on_the_results": {"notes": ["The plasma frequency is 5.20 eV in the ab plane and 4.02 along c, with a root mean square of 4.84. On their own k-mesh, these sums have 0.46 states per eV and atom at the Fermi level.", "The resistivity times λ is 12.2 × 10⁻¹⁶ Ω m² in the ab plane and 20.1 along c, with a harmonic mean of 14.1."]}, "run_times": {"this_property": ["r²SCAN single point with band energies (10 atoms, 256 k-points, bands at 50 k-points): 29 s on 4 vCPUs (AMD EPYC).", "r²SCAN single point with band energies, 6 runs (10 atoms, 256 k-points): from 15 s (bands at 126 k-points) to 34 s (bands at 720 k-points) on 16 vCPUs (AMD EPYC), summing to 2.8 min.", "BoltzTraP2, band interpolation and Boltzmann transport, 4 runs (10 atoms, 7 bands): from 4 s (50 irreducible k-points) to 7 s (720 irreducible k-points) on 4 vCPUs (AMD EPYC), summing to 19 s.", "Together these used 47 vCPU-minutes."]}}